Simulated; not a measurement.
{"formula": "In3Ga2", "space_group": "C2/c", "property": "Bader charges", "method": {"name": "r²SCAN, with Bader's analysis of the density", "program": "our DFT code", "known_error": "In our tests on over 100 crystals, our DFT code's and VASP's mean charges of an element differed by 0.01 e in the median, and by about 0.3 e at most, in perchlorates, where our DFT code's match a calculation with all the electrons."}, "notes": ["A Bader charge is not an oxidation state: in a salt it's usually smaller, and in an alloy it also counts how the atoms share the space.", "Our own script averages the atoms' charges, and gives any maximum of the density on a bond between two like atoms of a non-metal or metalloid to those atoms.", "Electrons between the atoms, as in an electride, count as an atom's unless the density has a maximum there."], "caution": "The crystal's structure or ground state is in some doubt; see the notes after the results.", "structure": {"cell": {"a": 9.317, "b": 9.039, "c": 5.977, "beta": 70.88}, "sites": [["In", "4e", 0, 0.0577, 0.25], ["In", "8f", 0.1652, 0.3806, 0.4311], ["Ga", "8f", 0.1465, 0.3102, 0.9243]], "relaxed_in": "r²SCAN", "starting_structure": "a calculated one from the Alexandria database"}, "values": {"mean_charges_e": {"In": 0.17, "Ga": -0.25}, "mean_basin_volumes_Å3": {"In": 25.4, "Ga": 21.4}}, "ground_state": {"method": "r²SCAN", "program": "our DFT code", "energy_above_hull_meV_per_atom": 58, "magnetic_order": "none"}, "notes_on_the_results": {"notes": ["The remaining notes are on the crystal's structure and ground state.", "The crystal's relaxation moved far from the starting structure."]}, "run_times": {"this_property": ["Our DFT code, r²SCAN single point with Bader charges (10 atoms, 448 k-points): 17 s on 16 vCPUs (AMD EPYC)."]}}